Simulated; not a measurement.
{"formula": "BiRh2Se2", "space_group": "P2_1/m", "property": "orbital make-up of the electronic states", "method": {"name": "r²SCAN, with Löwdin's projections of the states", "program": "our DFT code", "known_error": "In our tests on 61 crystals, our DFT code and VASP agreed within 0.05 eV on a centre and 1 point on a share nine times in ten, but another choice of orbitals often changes a share by 10 to 60% of itself, and typically moves a centre by 0.1 eV, or by 0.3 for an early metal's d and 0.7 for a metal's p."}, "notes": ["Our DFT code projects the states on free atoms' orbitals, made orthogonal by Löwdin's method, and our own script averages over energy, so counts and shares are approximate.", "A shell's centre is the mean energy of the middle 80% of its filled states, over all its element's atoms, and its marks are the means around their 10% and 90% points. Its count includes its share of the bonds, so a formally empty shell has one too.", "Energies are from the Fermi level, and states are counted down to −12 eV, or −17 for Bi 6s, Bi 6p and Se 4p. A shell may have gaps between its marks, so its centre is a mean and needn't be a level. Weight in a distant band can pull a mark far out, and the centre too.", "Densities of states are of both spins, and are converged to about 5%, except beside narrow peaks and in dips. Those at the Fermi level are averaged over about 0.1 eV, so beside a steep edge they take in its tail.", "The rest of the states lies in shells that aren't named, such as most elements' outer s, or in no orbital, as between the atoms. Most metals' empty p shells aren't projected on, so their neighbours' counts and shares take in part of that weight.", "These states are calculated without spin–orbit coupling, which would split Bi 6p and Se 4p."], "structure": {"cell": {"a": 6.364, "b": 3.862, "c": 8.867, "beta": 103.92}, "sites": [["Bi", "2e", 0.0234, 0.25, 0.346], ["Rh", "2e", 0.6795, 0.25, 0.4908], ["Rh", "2e", 0.8538, 0.25, 0.8327], ["Se", "2e", 0.2225, 0.25, 0.0057], ["Se", "2e", 0.4682, 0.25, 0.6876]], "relaxed_in": "r²SCAN", "starting_structure": "a calculated one from the Alexandria database"}, "values": {"filled_shells": {"Bi 6s": {"electrons_per_atom": 1.8, "centre_eV": -11.41, "lower_mark_eV": -12.4, "upper_mark_eV": -6.9}, "Bi 6p": {"electrons_per_atom": 3.0, "centre_eV": -3.5, "lower_mark_eV": -6.4, "upper_mark_eV": -1.0}, "Rh 4d": {"electrons_per_atom": 8.2, "centre_eV": -2.8, "lower_mark_eV": -5.1, "upper_mark_eV": -1.0}, "Se 4p": {"electrons_per_atom": 4.2, "centre_eV": -3.93, "lower_mark_eV": -5.8, "upper_mark_eV": -0.9}}, "states_at_the_fermi_level_per_eV_per_atom": 0.5, "mean_states_per_eV_per_atom_in_ranges_from_the_fermi_level": {"−1.5 to 0 eV": 0.75, "−0.3 to 0 eV": 0.45, "0 to 0.3 eV": 0.51, "0 to 1.5 eV": 0.53}, "shares_at_the_fermi_level_percent": {"Rh 4d": 48, "Se 4p": 34, "Bi 6p": 12, "Bi 6s": 2, "the rest": 4}, "states_at_the_fermi_level_per_eV_per_atom_of_its_element": {"Bi 6s": 0.056, "Bi 6p": 0.3, "Rh 4d": 0.6, "Se 4p": 0.42}}, "ground_state": {"method": "r²SCAN", "program": "our DFT code", "energy_above_hull_meV_per_atom": 115, "magnetic_order": "none"}, "notes_on_the_results": {"notes": ["Within 1.5 eV of the Fermi level the density of states, per eV and atom and averaged over about 0.1 eV, is highest (1.28) at the lower end of that range. Within 1.5 eV of the Fermi level it is lowest (0.40) at +1.40 eV."]}, "run_times": {"this_property": ["Our DFT code, r²SCAN single point with density of states (10 atoms, 216 k-points, 1,496-point k-mesh for the density of states): 50 s on 16 vCPUs (AMD EPYC)."]}}